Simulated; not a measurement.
{"material": "SrHfO₃/BaSnO₃ on PbHfO₃(001)", "family": "junctions of perovskite oxides", "design": {"substrate": "PbHfO3", "face": "001", "first": "SrHfO3", "second": "BaSnO3"}, "junction": "SrHfO₃/BaSnO₃ on PbHfO₃(001)", "structure": "perovskite", "substrate": "PbHfO₃", "face": "(001)", "method": {"program": "dft", "version": "0.2.0 for most permittivities and relaxations of superlattices", "settings": "PAW at 520 eV. Each layer is relaxed in r²SCAN as a strained bulk crystal. Its band edges are those of a dielectric-dependent hybrid, which is PBE0 with its share of exact exchange set once to the inverse of the layer's electronic permittivity in r²SCAN. r²SCAN adds the shifts from a finer k-mesh and from spin–orbit coupling. The potentials at the atoms of an r²SCAN superlattice line up the two layers, whose middles are held while the interfaces relax, and the barriers are the mean of its two interfaces'."}, "check_against_measurements": {"summary": "The barrier for holes was compared with five measured junctions (Schafranek et al., 2011; Treske et al., 2015; Baniecki et al., 2017; Kim et al., 2019; Hoffmann et al., 2026), which are too few for a verdict. Two of the five are photoemission values that their authors think 0.3 and 0.4 eV too small, and two more junctions were left out since laboratories disagree. Its mean error was 0.58 eV in a value, more than the measured values' mean size of 0.34 eV, and 0.43 eV in a change between two junctions, which beats predicting no change (0.73 eV) only through one of the five. Two barriers calculated as 1.1 eV were measured as 0.16 and 0.30 eV, and one calculated as −0.54 eV as 0.15 eV. HSE06, which hadn't been chosen beforehand, did better on the same five, with 0.37 eV in a value and 0.16 eV in a change. The barrier for electrons did worse than predicting no change, with a mean error of 1.2 eV on six junctions, whose values were derived from valence offsets and gaps, or from tunnelling fits that their authors call underestimates (Kim et al., 2017 and 2019; Cho et al., 2021). Alloys and the gaps are unchecked.", "properties": {"barrier for holes": {"bar": "missed, with too few cases, an error in a change of 0.43 eV, against a bar of 0.35 and 0.73 for predicting no change, and an error in a value of 0.58 eV, against a bar of 0.17", "least_change_taken_as_resolved": "0.75 eV"}}, "failed": {"barrier for electrons": "an error in a change of 0.83 eV, against a bar of 0.13 and 0.27 for predicting no change"}}, "warnings": "An alloy is one small ordered cell, the interfaces are undoped, and the atoms don't vibrate. Whether a layer could be grown, or would relax its strain, separate or take another structure, is untested. Each bulk layer keeps a centre of inversion, so a ferroelectric is calculated unpolarised. The superlattice's free planes can polarise. In five junctions with a titanate, barring their moves in the plane changed the r²SCAN line-up by up to 0.05 eV. Relaxed in the DFT code's r²SCAN, eleven alloys' lattice constants lay from 0.1% below to 0.8% above the interpolated ones, so an alloy's strains can be out by that much. Two B cations in equal amounts are in rock-salt order, whose gap may be far from a random alloy's. The layers share an AO plane at one interface and a BO₂ plane at the other, and the barriers are the mean of the two. Those planes leave no charge even where the cations' valences differ, so any electron gas is left out.", "definitions": "The barrier for electrons is the second layer's conduction edge less the first's, and that for holes is the first's valence edge less the second's. Of the four methods, the last is the result, and the only one that the check against measurements speaks of. The substrate only sets the lattice in the plane. Strain is positive under tension, against a lattice that in an alloy is interpolated linearly between calculated ones.", "barriers_from_the_first_layer_into_the_second_eV": {"r²SCAN": {"electrons": -3.115, "holes": -0.015}, "HSE06": {"electrons": -3.325, "holes": 0.084}, "dielectric-dependent hybrid": {"electrons": -3.414, "holes": -0.012}, "that hybrid with spin–orbit coupling": {"electrons": -3.334, "holes": 0.038}}, "calculated_alignment": "between straddling and staggered, as one barrier is under 0.1 eV", "layers": [{"material": "SrHfO₃", "is_an_ordered_model_of_an_alloy": false, "strains_along_the_cell_vectors_in_the_plane_percent": [0.59, 0.59], "principal_strains_in_the_plane_percent": [0.59, 0.59], "strain_along_the_growth_percent": -0.44, "mean_bonds_A": {"Hf–O": 2.087}, "mean_B_O_B_angles_degrees": {"in the plane": 158.7, "across the plane": 156.7}, "electronic_permittivity_r2scan": 4.08, "share_of_exact_exchange": 0.245, "orbitals_of_the_edges_r2scan": {"valence": {"O 2p": 0.98, "Hf 5p": 0.008, "Hf 4f": 0.009}, "conduction": {"O 2p": 0.022, "Hf 5d": 0.978}}, "gap_eV": {"r²SCAN": 4.776, "HSE06": 5.841, "dielectric-dependent hybrid": 6.552, "that hybrid with spin–orbit coupling": 6.426}, "structure_before_relaxing_A": {"symbols": ["O", "O", "O", "O", "O", "O", "O", "O", "O", "O", "O", "O", "Hf", "Hf", "Hf", "Hf", "Sr", "Sr", "Sr", "Sr"], "cell": [[5.814, 0.0, 0.0], [0.0, 5.814, 0.0], [0.0, 0.0, 8.145286]], "positions": [[1.30815, 1.59885, -0.203636], [4.21515, 1.30815, 0.203636], [1.59885, 4.50585, -0.203636], [4.50585, 4.21515, 0.203636], [0.290695, 0.0, 2.036321], [2.616305, 2.907, 2.036321], [1.30815, 1.59885, 4.276279], [4.21515, 1.30815, 3.869007], [1.59885, 4.50585, 4.276279], [4.50585, 4.21515, 3.869007], [-0.290695, 0.0, 6.108964], [3.197695, 2.907, 6.108964], [0.0, 0.0, 0.0], [2.907, 2.907, 0.0], [0.0, 0.0, 4.072643], [2.907, 2.907, 4.072643], [2.907, 0.0, 2.036321], [0.0, 2.907, 2.036321], [2.907, 0.0, 6.108964], [0.0, 2.907, 6.108964]]}, "structure_after_relaxing_A": {"symbols": ["O", "O", "O", "O", "O", "O", "O", "O", "O", "O", "O", "O", "Hf", "Hf", "Hf", "Hf", "Sr", "Sr", "Sr", "Sr"], "cell": [[5.814, 0.0, 0.0], [0.0, 5.814, 0.0], [0.0, 0.0, 8.137686]], "positions": [[1.281785, 1.626237, 7.836731], [4.188785, 1.280763, 0.300954], [1.625215, 4.533237, 7.836731], [4.532215, 4.187763, 0.300954], [0.41104, 0.086033, 2.034421], [2.49596, 2.993033, 2.034421], [1.281785, 1.626237, 4.369797], [4.188785, 1.280763, 3.767888], [1.625215, 4.533237, 4.369797], [4.532215, 4.187763, 3.767888], [5.40296, -0.086033, 6.103264], [3.31804, 2.820967, 6.103264], [0.0, 0.0, -0.0], [2.907, 2.907, -0.0], [0.0, 0.0, 4.068843], [2.907, 2.907, 4.068843], [2.938507, -0.144509, 2.034421], [-0.031507, 2.762491, 2.034421], [2.875493, 0.144509, 6.103264], [0.031507, 3.051509, 6.103264]]}}, {"material": "BaSnO₃", "is_an_ordered_model_of_an_alloy": false, "strains_along_the_cell_vectors_in_the_plane_percent": [-0.48, -0.48], "principal_strains_in_the_plane_percent": [-0.48, -0.48], "strain_along_the_growth_percent": 0.31, "mean_bonds_A": {"Sn–O": 2.061}, "mean_B_O_B_angles_degrees": {"in the plane": 180.0, "across the plane": 180.0}, "electronic_permittivity_r2scan": 4.32, "share_of_exact_exchange": 0.231, "orbitals_of_the_edges_r2scan": {"valence": {"O 2p": 1.0}, "conduction": {"O 2s": 0.266, "Sn 5s": 0.684, "Ba 5s": 0.007, "Ba 6s": 0.044}}, "gap_eV": {"r²SCAN": 1.647, "HSE06": 2.6, "dielectric-dependent hybrid": 3.126, "that hybrid with spin–orbit coupling": 3.13}, "structure_before_relaxing_A": {"symbols": ["O", "O", "O", "O", "O", "O", "O", "O", "O", "O", "O", "O", "Sn", "Sn", "Sn", "Sn", "Ba", "Ba", "Ba", "Ba"], "cell": [[5.814, 0.0, 0.0], [0.0, 5.814, 0.0], [0.0, 0.0, 8.285851]], "positions": [[1.30815, 1.59885, -0.207142], [4.21515, 1.30815, 0.207142], [1.59885, 4.50585, -0.207142], [4.50585, 4.21515, 0.207142], [0.290706, 0.0, 2.071463], [2.616294, 2.907, 2.071463], [1.30815, 1.59885, 4.350068], [4.21515, 1.30815, 3.935783], [1.59885, 4.50585, 4.350068], [4.50585, 4.21515, 3.935783], [-0.290706, 0.0, 6.214388], [3.197706, 2.907, 6.214388], [0.0, 0.0, 0.0], [2.907, 2.907, 0.0], [0.0, 0.0, 4.142925], [2.907, 2.907, 4.142925], [2.907, 0.0, 2.071463], [0.0, 2.907, 2.071463], [2.907, 0.0, 6.214388], [0.0, 2.907, 6.214388]]}, "structure_after_relaxing_A": {"symbols": ["O", "O", "O", "O", "O", "O", "O", "O", "O", "O", "O", "O", "Sn", "Sn", "Sn", "Sn", "Ba", "Ba", "Ba", "Ba"], "cell": [[5.814, 0.0, 0.0], [0.0, 5.814, 0.0], [0.0, 0.0, 8.287735]], "positions": [[1.453345, 1.453653, 8.287733], [4.360345, 1.453347, 2e-06], [1.453655, 4.360653, 8.287733], [4.360655, 4.360347, 2e-06], [0.000138, 9.2e-05, 2.071934], [2.906862, 2.907092, 2.071934], [1.453345, 1.453653, 4.14387], [4.360345, 1.453347, 4.143865], [1.453655, 4.360653, 4.14387], [4.360655, 4.360347, 4.143865], [5.813862, -9.2e-05, 6.215801], [2.907138, 2.906908, 6.215801], [0.0, -0.0, 0.0], [2.907, 2.907, 0.0], [-0.0, 0.0, 4.143867], [2.907, 2.907, 4.143867], [2.907125, 7.8e-05, 2.071934], [-0.000125, 2.907078, 2.071934], [2.906875, -7.8e-05, 6.215801], [0.000125, 2.906922, 6.215801]]}}], "superlattice": {"thicknesses_A": {"BaSnO₃": 22.8, "SrHfO₃": 26.4}, "atoms_held": [1, 3, 6, 8, 11, 14, 17, 20, 23, 26, 29, 31, 34, 36, 39, 42, 45, 48, 51, 53, 56, 59, 63, 66, 70, 73, 76, 79, 82, 85, 89, 92, 95, 98, 102, 105, 108, 111, 115, 118], "structure_before_relaxing_A": {"symbols": ["O", "O", "O", "O", "O", "O", "O", "O", "O", "O", "O", "O", "O", "O", "O", "O", "O", "O", "O", "O", "O", "O", "O", "O", "O", "O", "O", "O", "O", "O", "O", "O", "O", "Sn", "Sn", "Sn", "Sn", "Sn", "Sn", "Sn", "Sn", "Sn", "Sn", "Sn", "Ba", "Ba", "Ba", "Ba", "Ba", "Ba", "Ba", "Ba", "Ba", "Ba", "Ba", "O", "O", "O", "O", "O", "O", "O", "O", "O", "O", "O", "O", "O", "O", "O", "O", "O", "O", "O", "O", "O", "O", "O", "O", "O", "O", "O", "O", "O", "O", "O", "O", "O", "O", "O", "O", "O", "O", "O", "Hf", "Hf", "Hf", "Hf", "Hf", "Hf", "Hf", "Hf", "Hf", "Hf", "Hf", "Hf", "Hf", "Sr", "Sr", "Sr", "Sr", "Sr", "Sr", "Sr", "Sr", "Sr", "Sr", "Sr", "Sr", "Sr"], "cell": [[5.814, 0.0, 0.0], [0.0, 5.814, 0.0], [0.0, 0.0, 49.238751]], "positions": [[1.453345, 1.453653, -2e-06], [1.453345, 1.453653, 8.287733], [1.453345, 1.453653, 16.575468], [4.360345, 1.453347, 8.287737], [4.360345, 1.453347, 16.575472], [1.453655, 4.360653, -2e-06], [1.453655, 4.360653, 8.287733], [1.453655, 4.360653, 16.575468], [4.360655, 4.360347, 8.287737], [4.360655, 4.360347, 16.575472], [0.000138, 9.2e-05, 2.071934], [0.000138, 9.2e-05, 10.359669], [0.000138, 9.2e-05, 18.647404], [2.906862, 2.907092, 2.071934], [2.906862, 2.907092, 10.359669], [2.906862, 2.907092, 18.647404], [1.453345, 1.453653, 4.14387], [1.453345, 1.453653, 12.431605], [1.453345, 1.453653, 20.71934], [4.360345, 1.453347, 4.143865], [4.360345, 1.453347, 12.4316], [4.360345, 1.453347, 20.719335], [1.453655, 4.360653, 4.14387], [1.453655, 4.360653, 12.431605], [1.453655, 4.360653, 20.71934], [4.360655, 4.360347, 4.143865], [4.360655, 4.360347, 12.4316], [4.360655, 4.360347, 20.719335], [5.813862, 5.813908, 6.215801], [5.813862, 5.813908, 14.503536], [2.907138, 2.906908, 6.215801], [2.907138, 2.906908, 14.503536], [2.907138, 2.906908, 22.791271], [0.0, 0.0, 0.0], [0.0, 0.0, 8.287735], [0.0, 0.0, 16.57547], [2.907, 2.907, 8.287735], [2.907, 2.907, 16.57547], [0.0, 0.0, 4.143867], [0.0, 0.0, 12.431602], [0.0, 0.0, 20.719337], [2.907, 2.907, 4.143867], [2.907, 2.907, 12.431602], [2.907, 2.907, 20.719337], [2.907125, 7.8e-05, 2.071934], [2.907125, 7.8e-05, 10.359669], [2.907125, 7.8e-05, 18.647404], [5.813875, 2.907078, 2.071934], [5.813875, 2.907078, 10.359669], [5.813875, 2.907078, 18.647404], [2.906875, 5.813922, 6.215801], [2.906875, 5.813922, 14.503536], [0.000125, 2.906922, 6.215801], [0.000125, 2.906922, 14.503536], [0.000125, 2.906922, 22.791271], [1.281785, 1.626237, 24.524738], [1.281785, 1.626237, 32.662424], [1.281785, 1.626237, 40.80011], [4.188785, 1.280763, 25.126647], [4.188785, 1.280763, 33.264333], [4.188785, 1.280763, 41.402019], [4.188785, 1.280763, 0.300954], [1.625215, 4.533237, 24.524738], [1.625215, 4.533237, 32.662424], [1.625215, 4.533237, 40.80011], [4.532215, 4.187763, 25.126647], [4.532215, 4.187763, 33.264333], [4.532215, 4.187763, 41.402019], [4.532215, 4.187763, 0.300954], [0.41104, 0.086033, 26.860114], [0.41104, 0.086033, 34.9978], [0.41104, 0.086033, 43.135486], [2.49596, 2.993033, 26.860114], [2.49596, 2.993033, 34.9978], [2.49596, 2.993033, 43.135486], [1.281785, 1.626237, 29.19549], [1.281785, 1.626237, 37.333176], [1.281785, 1.626237, 45.470862], [4.188785, 1.280763, 28.593581], [4.188785, 1.280763, 36.731267], [4.188785, 1.280763, 44.868953], [1.625215, 4.533237, 29.19549], [1.625215, 4.533237, 37.333176], [1.625215, 4.533237, 45.470862], [4.532215, 4.187763, 28.593581], [4.532215, 4.187763, 36.731267], [4.532215, 4.187763, 44.868953], [5.40296, 5.727967, 22.791271], [5.40296, 5.727967, 30.928957], [5.40296, 5.727967, 39.066643], [5.40296, 5.727967, 47.204329], [3.31804, 2.820967, 30.928957], [3.31804, 2.820967, 39.066643], [3.31804, 2.820967, 47.204329], [0.0, 0.0, 24.825693], [0.0, 0.0, 32.963379], [0.0, 0.0, 41.101065], [2.907, 2.907, 24.825693], [2.907, 2.907, 32.963379], [2.907, 2.907, 41.101065], [2.907, 2.907, 0.0], [0.0, 0.0, 28.894536], [0.0, 0.0, 37.032222], [0.0, 0.0, 45.169908], [2.907, 2.907, 28.894536], [2.907, 2.907, 37.032222], [2.907, 2.907, 45.169908], [2.938507, 5.669491, 26.860114], [2.938507, 5.669491, 34.9978], [2.938507, 5.669491, 43.135486], [5.782493, 2.762491, 26.860114], [5.782493, 2.762491, 34.9978], [5.782493, 2.762491, 43.135486], [2.875493, 0.144509, 22.791271], [2.875493, 0.144509, 30.928957], [2.875493, 0.144509, 39.066643], [2.875493, 0.144509, 47.204329], [0.031507, 3.051509, 30.928957], [0.031507, 3.051509, 39.066643], [0.031507, 3.051509, 47.204329]]}, "structure_after_relaxing_A": {"symbols": ["O", "O", "O", "O", "O", "O", "O", "O", "O", "O", "O", "O", "O", "O", "O", "O", "O", "O", "O", "O", "O", "O", "O", "O", "O", "O", "O", "O", "O", "O", "O", "O", "O", "Sn", "Sn", "Sn", "Sn", "Sn", "Sn", "Sn", "Sn", "Sn", "Sn", "Sn", "Ba", "Ba", "Ba", "Ba", "Ba", "Ba", "Ba", "Ba", "Ba", "Ba", "Ba", "O", "O", "O", "O", "O", "O", "O", "O", "O", "O", "O", "O", "O", "O", "O", "O", "O", "O", "O", "O", "O", "O", "O", "O", "O", "O", "O", "O", "O", "O", "O", "O", "O", "O", "O", "O", "O", "O", "O", "Hf", "Hf", "Hf", "Hf", "Hf", "Hf", "Hf", "Hf", "Hf", "Hf", "Hf", "Hf", "Hf", "Sr", "Sr", "Sr", "Sr", "Sr", "Sr", "Sr", "Sr", "Sr", "Sr", "Sr", "Sr", "Sr"], "cell": [[5.814, 0.0, 0.0], [0.0, 5.814, 0.0], [0.0, 0.0, 49.238751]], "positions": [[1.416945, 1.480747, 49.040068], [1.453345, 1.453653, 8.287733], [1.438099, 1.469674, 16.552613], [4.360345, 1.453347, 8.287737], [4.349604, 1.444985, 16.606129], [1.469961, 4.398068, 49.041124], [1.453655, 4.360653, 8.287733], [1.465469, 4.374511, 16.539506], [4.360655, 4.360347, 8.287737], [4.373263, 4.348325, 16.597539], [0.13177, 0.001695, 2.073992], [0.000138, 9.2e-05, 10.359669], [0.075241, -0.016493, 18.644218], [2.7923, 2.908414, 2.08764], [2.906862, 2.907092, 10.359669], [2.825065, 2.921354, 18.644264], [1.457618, 1.448987, 4.202307], [1.453345, 1.453653, 12.431605], [1.517863, 1.389445, 20.817459], [4.366091, 1.457237, 4.093561], [4.360345, 1.453347, 12.4316], [4.403485, 1.497001, 20.599744], [1.448235, 4.358427, 4.203075], [1.453655, 4.360653, 12.431605], [1.439547, 4.348286, 20.835935], [4.359024, 4.366506, 4.093418], [4.360655, 4.360347, 12.4316], [4.301592, 4.420642, 20.658751], [5.77964, 5.814939, 6.21904], [5.813862, 5.813908, 14.503536], [2.941676, 2.907622, 6.217409], [2.907138, 2.906908, 14.503536], [3.067058, 2.82914, 22.754341], [-0.015116, 0.013068, -0.013389], [0.0, 0.0, 8.287735], [0.005539, 0.000484, 16.573954], [2.907, 2.907, 8.287735], [2.900141, 2.909759, 16.573552], [0.010123, 0.001514, 4.146421], [0.0, 0.0, 12.431602], [-0.00895, 0.005513, 20.715747], [2.897775, 2.908792, 4.147988], [2.907, 2.907, 12.431602], [2.918583, 2.909197, 20.713634], [2.915969, 0.005762, 2.094931], [2.907125, 7.8e-05, 10.359669], [2.908671, 0.005301, 18.646335], [5.805783, 2.909168, 2.092624], [5.813875, 2.907078, 10.359669], [5.811326, 2.913165, 18.633575], [2.909015, 5.814653, 6.220291], [2.906875, 5.813922, 14.503536], [-0.001459, 2.907556, 6.220034], [0.000125, 2.906922, 14.503536], [0.012145, 2.923488, 22.737942], [1.283937, 1.631944, 24.70861], [1.281785, 1.626237, 32.662424], [1.282961, 1.624095, 40.801071], [4.201515, 1.275086, 25.042069], [4.188785, 1.280763, 33.264333], [4.188358, 1.281278, 41.400151], [4.335282, 1.428683, 0.133168], [1.694768, 4.582961, 24.576427], [1.625215, 4.533237, 32.662424], [1.622794, 4.531947, 40.800699], [4.560623, 4.170179, 25.049963], [4.532215, 4.187763, 33.264333], [4.531422, 4.188209, 41.400113], [4.387019, 4.343387, 0.128384], [0.370041, 0.028058, 26.863943], [0.41104, 0.086033, 34.9978], [0.398593, 0.087357, 43.134916], [2.5445, 3.023298, 26.860691], [2.49596, 2.993033, 34.9978], [2.503701, 2.995167, 43.129414], [1.278325, 1.629247, 29.163713], [1.281785, 1.626237, 37.333176], [1.241011, 1.665746, 45.434472], [4.183696, 1.270991, 28.588921], [4.188785, 1.280763, 36.731267], [4.159552, 1.254372, 44.905631], [1.630662, 4.533066, 29.200453], [1.625215, 4.533237, 37.333176], [1.663843, 4.571979, 45.433804], [4.548532, 4.170621, 28.625227], [4.532215, 4.187763, 36.731267], [4.557523, 4.160403, 44.907985], [5.586278, 5.831104, 22.756949], [5.40369, 5.735771, 30.93202], [5.40296, 5.727967, 39.066643], [5.482678, 5.761441, 47.200811], [3.317085, 2.809117, 30.931013], [3.31804, 2.820967, 39.066643], [3.227365, 2.850326, 47.19916], [0.03462, -0.020142, 24.8309], [0.0, 0.0, 32.963379], [-0.002352, -0.000253, 41.098725], [2.901852, 2.896114, 24.832177], [2.907, 2.907, 32.963379], [2.908151, 2.906868, 41.097063], [2.923147, 2.922253, -0.013207], [-0.004313, -0.004924, 28.89944], [0.0, 0.0, 37.032222], [0.010655, -0.004968, 45.168091], [2.917161, 2.911086, 28.898548], [2.907, 2.907, 37.032222], [2.891523, 2.901496, 45.160244], [2.929885, 5.683979, 26.824538], [2.938507, 5.669491, 34.9978], [2.933664, 5.666432, 43.139933], [5.804006, 2.76435, 26.860748], [5.782493, 2.762491, 34.9978], [5.783607, 2.759176, 43.140359], [2.928266, 0.040095, 22.694067], [2.876424, 0.145443, 30.927107], [2.875493, 0.144509, 39.066643], [2.903125, 0.093449, 47.232608], [0.033496, 3.049061, 30.923622], [0.031507, 3.051509, 39.066643], [-0.00925, 2.998914, 47.232099]]}}, "run_times": ["r²SCAN relaxation of a strained layer in the DFT code, 4 runs (20 atoms): 39 to 73 s each on 16 vCPUs (AMD EPYC, Intel Xeon).", "r²SCAN bands and permittivity of a strained layer in the DFT code, 2 runs (20 atoms): 137 to 184 s each on 16 vCPUs (Intel Xeon).", "r²SCAN, HSE06, dielectric-dependent hybrid and spin–orbit levels of a strained layer in the DFT code, 2 runs (20 atoms): 182 to 237 s each on 16 vCPUs (Intel Xeon).", "r²SCAN relaxation of the superlattice (120 atoms): 433 s on 16 vCPUs (Intel Xeon)."]}